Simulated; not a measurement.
{"formula": "YScMgAg", "space_group": "P4mm", "property": "electric field gradients and quadrupole couplings", "method": {"name": "r²SCAN", "program": "dft", "known_error": "In our tests on 74 crystals, 83 quadrupole couplings of various elements lay typically 10% from the measured ones, and within 25% four times in five, though small ones can be far off."}, "notes": ["The gradients are for atoms at rest. Vzz is the tensor's principal value of largest size. A coupling is the size of eQVzz/h, for the isotope's tabulated quadrupole moment Q (Stone, IAEA, INDC(NDS)-0833, 2021)."], "caution": "Some of these results are doubtful; see the notes after them.", "structure": {"cell": {"a": 3.607, "c": 7.242}, "sites": [["Y", "1a", 0, 0, 0], ["Sc", "1a", 0, 0, 0.4673], ["Mg", "1b", 0.5, 0.5, 0.7116], ["Ag", "1b", 0.5, 0.5, 0.2601]], "relaxed_in": "r²SCAN", "starting_structure": "a calculated one from the Alexandria database"}, "values": {"sites": {"Y": {"Vzz_1e21_V_per_m2": -0.57, "asymmetry": 0.0}, "Sc": {"Vzz_1e21_V_per_m2": 1.48, "asymmetry": 0.0, "Vzz_axis": "along c", "isotope": "45Sc", "quadrupole_coupling_size_MHz": 7.86, "highest_NQR_line_MHz": 1.68}, "Mg": {"Vzz_1e21_V_per_m2": 0.33, "asymmetry": 0.0, "isotope": "25Mg", "quadrupole_coupling_size_MHz": 1.6, "highest_NQR_line_MHz": 0.479}, "Ag": {"Vzz_1e21_V_per_m2": -3.43, "asymmetry": 0.0}}}, "ground_state": {"method": "r²SCAN", "program": "dft", "energy_above_hull_meV_per_atom": 45, "magnetic_order": "none"}, "notes_on_the_results": {"notes": ["At Y, Mg and Ag, a coarser mesh of k-points may change the gradient by up to a quarter, or by 0.04 × 10²¹ V/m² where it is small."]}, "run_times": {"this_property": ["r²SCAN single point with electric field gradients (4 atoms, 10,580 k-points): 23 s on 16 vCPUs (AMD EPYC).", "r²SCAN single point with electric field gradients (4 atoms, 4,096 k-points): 34 s on 4 vCPUs (AMD EPYC).", "Together these used 8.4 vCPU-minutes."]}}